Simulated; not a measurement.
{"formula": "NiRuAs4", "space_group": "P2/m", "property": "magnetic ground state among collinear orders", "method": {"name": "r²SCAN", "program": "dft", "known_error": "On metals with no moment on V to Ni or in an f shell in our tests, it told rightly whether a magnet has a net moment or is an antiferromagnet in 4 of 7, gave moments to 7 of 18 that have no magnetic order, and made weak magnets' moments several times too large. Its competing phases and elements may have used any of our builds. Put on one zero, their energies agreed within 0.13 meV per atom in nine of ten, but about one magnetic run in fifty ended in another state."}, "notes": ["The moments are spins alone, and a site's is that within a sphere whose radius is about 0.4 of its atom's shortest bond.", "The polarisation is averaged over about 0.1 eV."], "caution": "Some of these results are doubtful; see the notes after them.", "structure": {"cell": {"a": 5.196, "b": 3.189, "c": 6.025, "beta": 90.07}, "sites": [["Ni", "1a", 0, 0, 0], ["Ru", "1h", 0.5, 0.5, 0.5], ["As", "2m", 0.1751, 0, 0.6364], ["As", "2n", 0.3117, 0.5, 0.1277]], "relaxed_in": "r²SCAN", "starting_structure": "a calculated one, made by putting other elements into a structure from the Materials Project or the Crystallography Open Database and relaxing it with the learned potential PET-OMat"}, "values": {"magnetic_order": "ferromagnetic", "kind_of_order_is_decided_in_this_method": false, "net_moment_μB_per_formula_unit": 0.38, "magnetisation_T": 0.045, "site_moments_μB": {"Ru": 0.3}, "spin_polarisation_at_fermi_level_percent": 42, "list_of_orders": [{"order": "parallel spins", "energy_meV_per_magnetic_atom": 0}, {"order": "spins opposed in all of the Ru–Ru pairs at 5.21 Å and none at 6.03 Å", "energy_meV_per_magnetic_atom": 3.3}, {"order": "spins opposed in all of the Ru–Ru pairs at 5.21 Å and all at 6.03 Å", "energy_meV_per_magnetic_atom": 4.1}, {"order": "spins opposed in none of the Ru–Ru pairs at 5.21 Å and all at 6.03 Å", "energy_meV_per_magnetic_atom": 4.2}]}, "ground_state": {"method": "r²SCAN", "program": "dft", "energy_above_hull_meV_per_atom": 42}, "notes_on_the_results": {"notes": ["By their coarse meshes of k-points, the list's energies can be several meV off.", "The magnetic order is undecided, since the lowest states are too close to rank with confidence. One of them has opposed spins and no net moment, and the values are for another. DFT often gives a metal weak moments that the real one lacks, so this one's may not be real.", "This is the lowest state found from nine collinear starts. The list's distances and energies, per Ru, are from rougher runs with fewer k-points, on the structure relaxed from parallel spins. With the two compared states relaxed and with the full k-points, the best other state lies 1.6 meV per Ru higher. The list leaves out the state without moments, which lies at +16.2.", "The ground state leaves out spin–orbit coupling, which is strong on Ru, and can change or remove the moments, and with them the order and any gap."]}}